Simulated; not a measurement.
{"formula": "MgSe", "space_group": "P6_3/mmc", "property": "band gap under pressure", "method": {"name": "r²SCAN, from cells of slightly less and more volume with the shape and atoms relaxed, at 0 K", "program": "dft", "known_error": "In our tests of r²SCAN on nine mostly stiff crystals without moments, the gap's dE/d ln V was on average 1.0 eV from the measured one and its dE/dP 7 meV per GPa, though a soft crystal's error per GPa can be many times that."}, "notes": ["The remaining notes are on the crystal's structure and ground state.", "The gap in r²SCAN is typically 20 to 30% too narrow, by our tests."], "caution": "The crystal's structure or ground state is in some doubt; see the notes after the results.", "values": {"gap_slope_with_pressure_meV_per_GPa": 18.4, "gap_slope_with_log_volume_eV": -1.21, "least_direct_gap_slope_with_log_volume_eV": -7.11, "hydrostatic_bulk_modulus_GPa": 66.0}, "measured": ["Measured on MgSe (Fm-3m): bulk modulus 62.8 GPa (powder, energy-dispersive X-ray diffraction under pressure)."], "structure": {"cell": {"a": 3.846, "c": 6.416}, "sites": [["Mg", "2a", 0, 0, 0], ["Se", "2c", "1/3", "2/3", 0.25]], "relaxed_in": "r²SCAN", "starting_structure": "a calculated one from the Alexandria database"}, "ground_state": {"method": "r²SCAN", "program": "dft", "energy_above_hull_meV_per_atom": 24, "band_gap_eV": 3.13, "magnetic_order": "none"}, "notes_on_the_results": {"notes": ["With 2% less and more volume (steps of 0.02 in ln V), and the shape and atoms relaxed, the pressure changes by +1.37 and −1.27 GPa, which is a bulk modulus of 66.0 GPa. Each 1% of volume changes a by 0.34% and c by 0.31%.", "The r²SCAN gap changes by +24 meV when squeezed and by −25 meV when stretched, so dE/d ln V is −1.21 eV and dE/dP is 18.4 meV per GPa.", "The least direct gap changes by +144 meV when squeezed and by −140 meV when stretched, so its dE/d ln V is −7.11 eV and its dE/dP is 107.7 meV per GPa.", "The remaining notes are on the crystal's structure and ground state.", "The crystal lies 24 meV per atom above another structure of this formula, one from the Materials Project in space group P6_3mc.", "Another structure of this formula, a measured one (COD 9008673) in space group Fm-3m, lies 12 meV per atom below the crystal."]}, "run_times": {"this_property": ["r²SCAN relaxation in a fixed cell, 5 runs (4 atoms, 600 k-points, 1 step): 6 to 7 s each on 4 vCPUs (AMD EPYC), summing to 34 s.", "r²SCAN single point with band energies, 3 runs (4 atoms, 144 k-points): from 6 s (bands at 50 k-points) to 7 s (bands at 49 k-points) on 4 vCPUs (AMD EPYC), summing to 19 s.", "Together these used 3.5 vCPU-minutes."]}}